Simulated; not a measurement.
{"formula": "WRu2Ir", "space_group": "Cmcm", "property": "relaxed structure and formation energy", "method": {"name": "r²SCAN", "program": "dft", "known_error": "On alloys and other crystals with few anions or none in our tests, it missed measured formation enthalpies by 0.05 eV per atom and volumes by 1.5% on average. Its competing phases and elements may have used one too. Put on one zero, their energies agreed within 0.13 meV per atom in nine of ten, but about one magnetic run in fifty ended in another state."}, "notes": ["A learned potential took the relaxation's first steps, and DFT finished it. No distortion of lower symmetry was looked for, except any that an order of spins or orbitals brings, so the crystal may be unstable against one.", "The values with spin–orbit coupling rest on a further run, with no atom moved. All the others leave it out.", "The hull is built from a list of measured and predicted phases of these elements, in the same method. Most of those were relaxed by a learned potential and then loosely by DFT, which in a few left the potential's cell as it was.", "In our tests the cohesive energies of 22 transition metals missed by 0.4 eV per atom on average, and a compound carries its elements' errors in proportion.", "The states at the Fermi level are averaged over about 0.1 eV.", "The formation energy is relative to bcc W, hcp Ru and fcc Ir."], "structure": {"cell": {"a": 5.489, "b": 9.465, "c": 4.357}, "sites": [["W", "4c", 0, 0.1644, 0.25], ["Ru", "8g", 0.2488, 0.9183, 0.25], ["Ir", "4c", 0, 0.6662, 0.25]], "relaxed_in": "r²SCAN", "before_relaxation": {"source": "a guess, made by putting other elements into another crystal's structure, and relaxing or resizing it with learned potentials", "space_group": "Cmcm", "cell": {"a": 5.491, "b": 9.498, "c": 4.336}, "sites": [["W", "4c", 0, 0.1646, 0.25], ["Ru", "8g", 0.2459, 0.919, 0.25], ["Ir", "4c", 0, 0.6663, 0.25]]}}, "values": {"formation_energy_eV_per_atom": -0.241, "energy_above_hull_meV_per_atom": 0, "cohesive_energy_eV_per_atom": 7.16, "band_gap_eV": 0.0, "states_at_fermi_level_per_eV_per_atom": 0.65, "unenhanced_sommerfeld_coefficient_mJ_per_K2_per_mol_of_atoms": 1.53, "density_g_per_cm3": 16.96, "volume_Å3_per_atom": 14.15, "magnetic_order": "none", "formation_energy_with_spin_orbit_eV_per_atom": -0.237, "band_gap_with_spin_orbit_eV": 0.0, "states_at_fermi_level_with_spin_orbit_per_eV_per_atom": 0.65, "dimensions_of_bonding": 3, "is_polar": false, "nearest_neighbours_Å": {"Ru–Ru": 2.67, "W–Ru": 2.69, "Ru–Ir": 2.7}, "neighbours": {"W": "8 Ru (4 at 2.69, 2 at 2.70 and 2 at 2.77 Å) and 4 Ir (2 at 2.71 and 2 at 2.74 Å) [anticuboctahedron]", "Ru": "4 Ru (2 at 2.67, 1 at 2.73 and 1 at 2.76 Å), 4 W (2 at 2.69, 1 at 2.70 and 1 at 2.77 Å) and 4 Ir (2 at 2.70, 1 at 2.72 and 1 at 2.75 Å) [anticuboctahedron]", "Ir": "8 Ru (4 at 2.70, 2 at 2.72 and 2 at 2.75 Å) and 4 W (2 at 2.71 and 2 at 2.74 Å) [anticuboctahedron]"}, "shortest_distances_of_other_pairs_Å": {"W–W": 3.8, "Ir–Ir": 3.83}, "lowest_mixture_of_other_formulas": [{"formula": "W2Ru3Ir3", "space_group": "Pm", "share_of_atoms": 0.5, "formation_energy_eV_per_atom": -0.305, "structure_is_from": "OQMD"}, {"formula": "W2Ru5Ir", "space_group": "Amm2", "share_of_atoms": 0.5, "formation_energy_eV_per_atom": -0.146, "structure_is_from": "OQMD"}], "energy_above_that_mixture_meV_per_atom": -16}, "notes_on_the_results": {"notes": ["Learned potentials relaxed some other structures of this formula and put them higher, and DFT didn't calculate them, so one may still be lower. The nearest is in space group Ama2, and is estimated to lie about 15 meV per atom higher.", "The relaxed crystal is itself among the listed phases, one built by analogy with a form of WOs₂Ir.", "No lower state came from starting with parallel or opposed spins."]}, "run_times": {"relaxation_and_ground_state": ["The learned potential PET-MAD, first guess at the structure, which DFT may not use (8 atoms): 11 s on 4 vCPUs (Intel Xeon).", "r²SCAN single point, 9 runs (8 atoms): from 9 s (288 k-points, light settings) to 24 s (288 k-points, spin-polarised, light settings) on 4 vCPUs, summing to 2.6 min.", "r²SCAN single point, 2 runs (16 atoms, 144 k-points, spin-polarised, light settings): 12 to 13 s each on 16 vCPUs (AMD EPYC).", "r²SCAN relaxation (8 atoms, 320 k-points, 6 steps): 12 s on 16 vCPUs (AMD EPYC).", "r²SCAN single point with band energies (8 atoms, 441 k-points, bands at 317 k-points): 10 s on 16 vCPUs (AMD EPYC).", "r²SCAN single point with density of states (8 atoms, 189 k-points, 1,512-point k-mesh for the density of states): 24 s on 4 vCPUs (AMD EPYC).", "r²SCAN+SOC single point with density of states (8 atoms, 189 k-points, 1,512-point k-mesh for the density of states): 25 s on 16 vCPUs (AMD EPYC).", "Together these used 32 vCPU-minutes."]}}